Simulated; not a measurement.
{"formula": "InS", "space_group": "P-6m2", "property": "large polarons", "method": {"name": "r²SCAN+rVV10, by Fröhlich's model and Feynman's solution of it, from the band masses, the Born charges and the vibrations at Γ, with the response to a field in r²SCAN", "program": "dft", "known_error": "In our tests on six simple semiconductors and halides, the electrons' coupling lay within 20% of the value that follows from measurements in five (listed by Devreese, arXiv:cond-mat/0004497) and was half of it in CuCl (whose measured phonon we took from memory), and holes, edges of d or f bands and compounds of Pb, Bi or Po weren't tested."}, "notes": ["Spin–orbit coupling is left out. Where an edge is made of the levels of In, other than s levels, it can change that carrier's mass severalfold, and the other values change with the mass.", "Masses are in electron masses, at the polar phonons' energy from each band edge, and α is the Fröhlich coupling. The model leaves out short-range forces, which can trap a carrier whatever its α.", "The remaining notes are on the crystal's structure and ground state.", "The gap in r²SCAN+rVV10 is typically 20 to 30% too narrow, by our tests."], "caution": "Some of these results are doubtful; see the notes after them.", "values": {"electron_frohlich_coupling": 0.363, "electron_polaron_binding_meV": 14, "electron_polaron_mass_m_e": 0.19, "hole_frohlich_coupling": 0.712, "hole_polaron_binding_meV": 27, "hole_polaron_mass_m_e": 0.47, "mean_longitudinal_polar_phonon_meV": 37}, "structure": {"cell": {"a": 3.869, "c": 16.24}, "sites": [["In", "2g", 0, 0, 0.0859], ["In", "2h", "1/3", "2/3", 0.4141], ["S", "2g", 0, 0, 0.3421], ["S", "2i", "2/3", "1/3", 0.1579]], "relaxed_in": "r²SCAN+rVV10", "starting_structure": "a guess, made by putting other elements into another crystal's structure, and relaxing or resizing it with learned potentials"}, "ground_state": {"method": "r²SCAN+rVV10", "program": "dft", "energy_above_hull_meV_per_atom": 14, "magnetic_order": "none"}, "notes_on_the_results": {"notes": ["ε∞ is 6.25 and ε₀ is 8.78, and 1/ε∞ − 1/ε₀, as a mean over directions, is 0.0448. The longitudinal polar modes that screen most lie at about 38 meV.", "Electrons, at Γ: the conductivity mass is 0.18, and α uses ⟨√m⟩² = 0.18. Summed over the polar modes, α is 0.36, and with a mean phonon of 37 meV the length √(ħ/2mω) is 24.0 Å. The polaron is bound by 13.7 meV, and its mass is 0.19.", "Holes, at Γ: the conductivity mass is 0.39, and α uses ⟨√m⟩² = 0.60. Summed over the polar modes, α is 0.71, and with a mean phonon of 38 meV the length √(ħ/2mω) is 12.9 Å. The polaron is bound by 27.2 meV, and its mass is 0.47. With the band's anisotropy, the coupling adds to the polaron's mass, to first order, as α = 1.08 would in a round band. By direction and band, the masses run from about 0.13 to 2.1 or more, so one mass stands for them only roughly.", "Each band within 0.12 eV of an edge is calculated out to 0.4 Å⁻¹ from it, and interpolated smoothly between the calculated directions. The conductivity mass is from the carriers' mean squared speed in those bands, by Boltzmann's weights. Their kT is set to two fifths of the phonons' energy, so that a parabolic band's current would be carried at that energy.", "For the coupling and the range of masses, a band is taken as a parabola in each direction, which understates α and the polaron's mass where it flattens further out. Where it doesn't reach the phonons' energy, the parabola is fitted where it comes nearest to that, and is rough. In the coupling, a split-off band counts by its Boltzmann factor at 300 K, or is left out if it's over 0.04 eV away and flat in some direction. A polaron's mass is the conductivity mass times the factor that Feynman's whole solution gives for the ellipsoid that best fits its band.", "With so narrow a calculated gap, ε∞ and a light band's mass can be far off, and the polarons' values with them.", "The remaining notes are on the crystal's structure and ground state.", "The crystal lies 14 meV per atom above another structure of this formula, a measured one (COD 1540925) in space group Pnnm."]}, "run_times": {"this_property": ["r²SCAN+rVV10 finite-difference Γ-point phonons with their ground state (8 atoms, 128 k-points): 14 s on 16 vCPUs (AMD EPYC).", "r²SCAN DFPT permittivity and Born charges with their ground state (8 atoms, 128 k-points, 784-point k-mesh for the density and further k-points of its own for the field's response): 63 s on 16 vCPUs (Intel Xeon).", "r²SCAN+rVV10 single point with band energies (8 atoms, 72 k-points, bands at 42 k-points): 21 s on 4 vCPUs (Intel Xeon).", "Together these used 22 vCPU-minutes."]}}